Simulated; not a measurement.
{"material": "amorphous Hf₅₀Zr₃₆Mg₁₄ oxide", "family": "amorphous high-κ oxides", "design": {"base": "Hf", "second": "Mg", "second_percent": 14, "third": "Zr", "third_percent": 36, "fourth": null, "fourth_percent": 0, "nitrogen": 0}, "nominal_atomic_percent": {"Hf": 17.48, "Mg": 4.9, "O": 65.03, "Zr": 12.59}, "method": "One cell of this glass, which learned potentials quenched from the melt and DFT then relaxed. One cell's values scatter about the glass's. Springs kept the hot anions from pairing. So fast a quench leaves more disorder than a real glass has, and the composition may really crystallise or unmix. VASP then calculated the cells in r²SCAN+rVV10 at one k-point, without spin. A cell counts as relaxed if no force is over 0.15 eV/Å. A learned potential proposes how the ions follow a strain or a field, and directions in which it slides are pinned. That can leave one cell's modulus a fifth too high. The moduli are Voigt's averages, an upper bound. Neighbours are counted within 1.32 times the cation's usual distance to its three nearest anions, and their means are over the cations. The mean bond length averages each kind of bond's median. The formation energy is from the elements' crystals and molecules, whose runs had their own cutoff and k-meshes, with no correction. The electrons' responses are plain r²SCAN's. The spectrum is of independent electrons on a finer mesh, with the empty bands raised by HSE06's shift. Tauc's line is fitted where α is 30,000 to 200,000 per cm, and no gap is given where it ends well below the cells' lowest transitions. The index is at 633 nm, from ε∞ in a finite field, with that spectrum's dispersion.", "check_against_measurements": {"summary": "Against measurements on dense films and bulk glasses of oxides and oxynitrides, this method's mean error, and its root-mean-square error in a change, were: density 1% low and 5% (45 cases); Young's modulus 18% low and 21% (29 cases); index 1% high and 3% (34 cases); dielectric constant κ 3% low and 37% (76 cases); Tauc gap 13% low and 23% (31 cases, and 1 with no value). Over amorphous materials of all sorts, they were 1% high and 2% for 50 bond lengths, and 1% high and 13% for 53 coordination numbers. No formation energy or thermal conductivity was compared.", "properties": {"density": {"bar": "met", "least_change_taken_as_resolved": "12%"}, "Young's modulus": {"bar": "missed, with an error in a change of 21% (23% among films), against a bar of 11% and 64% for predicting no change", "least_change_taken_as_resolved": "26%"}, "refractive index": {"bar": "missed, with an error in a change of 4.1% among films, against a bar of 3.5% and 19% for predicting no change", "least_change_taken_as_resolved": "7%"}, "dielectric constant κ": {"bar": "missed, with an error in a change of 37% (45% among films), against a bar of 15% and 90% for predicting no change", "least_change_taken_as_resolved": "57%"}, "Tauc gap": {"bar": "missed, with an error in a change of 23%, against a bar of 9% and 39% for predicting no change", "least_change_taken_as_resolved": "26%"}, "mean bond length": {"bar": "missed, with an error in a change of 2.7% among films, against a bar of 2% and 22% for predicting no change", "least_change_taken_as_resolved": "4%"}, "mean coordination number": {"bar": "missed, with an error in a change of 13% (15% among films), against a bar of 10% and 69% for predicting no change", "least_change_taken_as_resolved": "17%"}}}, "known_limit": "In the comparison with measurements, five of nine films with much La or Zr had a calculated κ of 1.6 to 1.8 times the measured one, though two of LaLuO₃ had a third too little. So a rise in κ that comes from adding either may not be real.", "atoms_in_the_cell": {"Hf": 17, "Mg": 5, "O": 63, "Zr": 12}, "density_g_per_cm3": 7.55, "youngs_modulus_gpa": 134.568, "mean_coordination": 6.294, "mean_bond_length_angstrom": 2.103, "formation_energy_ev_per_atom": -3.619, "bulk_modulus_gpa": 146.247, "shear_modulus_gpa": 49.964, "failures": [], "structure_from_the_learned_potential": {"cubic_cell_side_angstrom": 10.52, "positions_angstrom": {"Hf": [[0.426, 1.089, 2.265], [3.876, 0.45, 2.787], [1.323, 10.401, 8.295], [9.99, 7.795, 8.547], [7.992, 5.299, 6.61], [1.086, 6.088, 1.346], [5.756, 3.637, 3.281], [2.305, 3.71, 3.127], [9.262, 9.621, 5.79], [3.099, 5.446, 9.311], [8.905, 5.113, 9.753], [8.907, 2.873, 4.152], [5.696, 7.036, 7.954], [9.533, 8.504, 1.065], [4.013, 6.819, 2.982], [9.417, 2.096, 7.299], [0.691, 2.905, 10.266]], "Mg": [[2.396, 7.796, 6.405], [5.931, 9.382, 0.937], [0.62, 4.555, 7.056], [1.707, 9.224, 3.602], [7.864, 10.329, 2.809]], "O": [[2.065, 0.81, 4.086], [2.709, 10.222, 6.796], [8.591, 1.63, 2.527], [4.708, 0.591, 5.643], [1.867, 7.682, 2.329], [6.738, 2.454, 4.6], [8.635, 6.421, 4.938], [8.361, 1.595, 8.993], [5.184, 8.477, 6.514], [6.799, 0.246, 7.094], [5.912, 8.962, 8.99], [2.44, 4.394, 7.765], [0.805, 5.163, 3.181], [7.231, 0.279, 0.305], [10.13, 6.716, 10.417], [4.166, 3.813, 10.146], [4.922, 1.468, 8.435], [9.744, 10.507, 7.739], [9.766, 5.875, 7.874], [0.615, 9.221, 10.102], [5.931, 7.43, 3.738], [7.64, 8.497, 1.815], [9.581, 3.82, 0.663], [4.351, 0.374, 0.805], [8.553, 8.364, 7.173], [10.143, 1.314, 0.448], [4.389, 8.157, 1.351], [4.061, 2.408, 3.196], [5.002, 6.206, 9.684], [9.616, 3.915, 5.853], [0.26, 2.702, 3.434], [10.195, 3.499, 8.578], [7.577, 3.313, 7.083], [0.305, 8.606, 4.889], [1.011, 8.483, 7.579], [9.717, 6.956, 2.427], [8.611, 8.661, 9.788], [5.847, 10.42, 2.932], [9.135, 1.198, 5.43], [2.122, 3.585, 5.16], [1.002, 1.621, 6.978], [1.924, 2.479, 1.453], [9.969, 9.847, 2.513], [2.061, 10.276, 1.863], [3.647, 6.618, 7.586], [4.202, 4.764, 4.041], [6.207, 2.972, 1.424], [5.681, 5.519, 2.195], [2.28, 7.041, 10.276], [3.204, 9.758, 9.186], [7.768, 4.464, 3.426], [6.018, 5.702, 6.392], [3.275, 6.91, 4.856], [1.262, 6.059, 5.958], [7.734, 9.455, 4.588], [2.014, 1.584, 9.392], [7.699, 5.919, 0.749], [1.466, 4.717, 10.358], [2.958, 5.296, 1.92], [4.332, 3.122, 6.3], [7.435, 6.061, 8.478], [7.356, 3.752, 9.823], [3.737, 9.189, 3.835]], "Zr": [[8.052, 2.154, 0.507], [6.032, 2.119, 6.479], [7.559, 6.514, 2.772], [7.722, 10.189, 8.848], [5.977, 4.811, 0.288], [2.719, 8.88, 0.445], [3.873, 1.834, 10.062], [0.047, 6.562, 4.463], [4.645, 10.073, 7.661], [5.669, 9.219, 4.662], [2.703, 1.667, 5.796], [3.447, 5.089, 5.973]]}}, "structure_relaxed_by_dft": {"cubic_cell_side_angstrom": 10.497, "positions_angstrom": {"Hf": [[0.424, 1.089, 2.258], [3.872, 0.45, 2.782], [1.306, 10.373, 8.281], [9.946, 7.764, 8.524], [7.976, 5.295, 6.584], [1.08, 6.079, 1.337], [5.741, 3.632, 3.284], [2.301, 3.704, 3.123], [9.238, 9.604, 5.765], [3.092, 5.437, 9.299], [8.895, 5.089, 9.73], [8.889, 2.869, 4.138], [5.689, 7.026, 7.949], [9.517, 8.488, 1.061], [3.999, 6.813, 2.977], [9.39, 2.091, 7.283], [0.708, 2.891, 10.239]], "Mg": [[2.376, 7.786, 6.393], [5.92, 9.353, 0.934], [0.626, 4.523, 7.026], [1.697, 9.219, 3.593], [7.847, 10.304, 2.791]], "O": [[2.054, 0.812, 4.067], [2.683, 10.193, 6.77], [8.591, 1.623, 2.517], [4.68, 0.593, 5.625], [1.861, 7.673, 2.325], [6.733, 2.441, 4.586], [8.628, 6.422, 4.926], [8.312, 1.593, 8.959], [5.169, 8.453, 6.5], [6.777, 0.234, 7.049], [5.886, 8.944, 8.976], [2.438, 4.37, 7.758], [0.813, 5.153, 3.176], [7.222, 0.263, 0.314], [10.102, 6.704, 10.387], [4.156, 3.806, 10.128], [4.925, 1.457, 8.414], [9.715, 10.477, 7.729], [9.738, 5.844, 7.842], [0.611, 9.207, 10.092], [5.908, 7.406, 3.748], [7.621, 8.475, 1.812], [9.565, 3.799, 0.663], [4.34, 0.358, 0.799], [8.509, 8.356, 7.157], [10.123, 1.308, 0.427], [4.384, 8.138, 1.349], [4.052, 2.405, 3.201], [4.998, 6.189, 9.665], [9.595, 3.897, 5.832], [0.272, 2.704, 3.425], [10.174, 3.478, 8.559], [7.564, 3.318, 7.062], [0.315, 8.597, 4.891], [1.0, 8.449, 7.573], [9.704, 6.939, 2.418], [8.591, 8.648, 9.77], [5.838, 10.403, 2.927], [9.113, 1.186, 5.413], [2.113, 3.582, 5.157], [0.991, 1.622, 6.972], [1.931, 2.478, 1.439], [9.95, 9.823, 2.521], [2.053, 10.262, 1.852], [3.636, 6.61, 7.578], [4.187, 4.761, 4.034], [6.2, 2.96, 1.431], [5.665, 5.509, 2.199], [2.273, 7.028, 10.259], [3.191, 9.722, 9.152], [7.749, 4.46, 3.437], [5.992, 5.679, 6.387], [3.242, 6.901, 4.841], [1.258, 6.044, 5.958], [7.725, 9.411, 4.559], [2.022, 1.568, 9.365], [7.694, 5.893, 0.755], [1.441, 4.716, 10.324], [2.956, 5.283, 1.903], [4.326, 3.113, 6.282], [7.43, 6.067, 8.466], [7.342, 3.746, 9.794], [3.726, 9.167, 3.824]], "Zr": [[8.037, 2.141, 0.494], [6.026, 2.111, 6.469], [7.543, 6.507, 2.77], [7.692, 10.157, 8.819], [5.966, 4.8, 0.298], [2.713, 8.868, 0.444], [3.874, 1.832, 10.045], [0.069, 6.553, 4.453], [4.618, 10.047, 7.635], [5.662, 9.203, 4.655], [2.694, 1.671, 5.784], [3.449, 5.086, 5.972]]}}, "run_times": ["melt and quench on the learned potential PET-MAD-S 1.6 (with VASP's single points, to correct its pressure), 6 runs (97 to 103 atoms): 5,997 to 11,158 s each on 4 vCPUs (AMD EPYC).", "r²SCAN+rVV10 relaxation in VASP, 6 runs (97 to 103 atoms): 343 to 648 s each on 16 vCPUs (AMD EPYC).", "r²SCAN response to a field in VASP, 4 runs (103 atoms): 1,834 to 3,038 s each on 16 vCPUs (AMD EPYC).", "r²SCAN+rVV10 force constants in VASP, 4 runs (103 atoms): 743 to 3,502 s each on 16 vCPUs (AMD EPYC).", "r²SCAN+rVV10 elastic constants in VASP, 6 runs (97 to 103 atoms): 1,014 to 1,824 s each on 16 vCPUs (AMD EPYC).", "HSE06 levels in VASP, 4 runs (103 atoms): 287 to 367 s each on 16 vCPUs (AMD EPYC).", "r²SCAN optical spectrum in VASP, 4 runs (103 atoms): 700 to 1,117 s each on 16 vCPUs (AMD EPYC)."]}